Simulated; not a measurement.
{"formula": "LaHfTiIr2", "space_group": "I-4m2", "property": "electric field gradients and quadrupole couplings", "method": {"name": "r²SCAN", "program": "dft", "known_error": "These runs use's own PAW data, which differ from the ground state's."}, "notes": ["The gradients are for atoms at rest. Vzz is the tensor's principal value of largest size. A coupling is the size of eQVzz/h, for the isotope's tabulated quadrupole moment Q (Stone, IAEA, INDC(NDS)-0833, 2021).", "Spin–orbit coupling is left out, which can move the gradients at and beside Hf and Ir. In our tests it moved some heavy elements' by next to nothing, and Bi's in Bi₂Se₃ by over half."], "caution": "Some of these results are doubtful; see the notes after them.", "structure": {"cell": {"a": 4.402, "c": 10.976}, "sites": [["La", "2a", 0, 0, 0], ["Hf", "2c", 0, 0.5, 0.25], ["Ti", "2d", 0, 0.5, 0.75], ["Ir", "4e", 0, 0, 0.379]], "relaxed_in": "r²SCAN", "starting_structure": "a calculated one from the Alexandria database"}, "values": {"sites": {"La": {"Vzz_1e21_V_per_m2": 6.96, "asymmetry": 0.0, "isotope": "139La", "quadrupole_coupling_size_MHz": 34.7, "highest_NQR_line_MHz": 7.43}, "Hf": {"Vzz_1e21_V_per_m2": 22.2, "asymmetry": 0.0, "isotope": "177Hf", "quadrupole_coupling_size_MHz": 1812, "highest_NQR_line_MHz": 388}, "Ti": {"Vzz_1e21_V_per_m2": 3.41, "asymmetry": 0.0, "isotope": "49Ti", "quadrupole_coupling_size_MHz": 20.4, "highest_NQR_line_MHz": 4.37}, "Ir": {"Vzz_1e21_V_per_m2": -22.1, "asymmetry": 0.12, "Vzz_axis": "along c (towards a neighbouring Ir)", "isotope": "191Ir", "quadrupole_coupling_size_MHz": 436, "highest_NQR_line_MHz": 219}}}, "ground_state": {"method": "r²SCAN", "program": "dft", "energy_above_hull_meV_per_atom": 20, "magnetic_order": "none"}, "notes_on_the_results": {"notes": ["By Löwdin's projections in the DFT code, Ir's d orbitals hold 8.01 electrons, and dxy + dx²−y² − (dxz + dyz)/2 − dz² is +0.03, with z along the axis of Vzz. These counts move charge from anions to cations, so they compare only between sites with like neighbours, and to about 0.03 electron. A positive imbalance makes Vzz more positive, but uneven p orbitals, which aren't counted, often outweigh it.", "The gradient at Ir is less sure than the known error says.", "At La, Hf and Ti, a coarser mesh of k-points may change the gradient by up to a quarter, or by 0.04 × 10²¹ V/m² where it is small."]}, "run_times": {"this_property": ["r²SCAN single point with electric field gradients (5 atoms, 4,000 k-points): 2.5 min on 4 vCPUs (Intel Xeon).", "r²SCAN single point with electric field gradients on a coarser k-mesh as a check (5 atoms, 1,600 k-points): 66 s on 4 vCPUs (Intel Xeon).", "r²SCAN single point (5 atoms, 864 k-points): 32 s on 4 vCPUs (AMD EPYC).", "Together these used 17 vCPU-minutes."]}}